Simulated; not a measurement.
{"formula": "C4H8CaO10P2", "space_group": "P2/c", "property": "phonon spectrum", "method": {"name": "harmonic phonons by finite displacements in r²SCAN+rVV10", "program": "Our DFT code for the forces and phonopy 4.13 for the interpolation, with our own scripts for the force constants and sums", "known_error": "In our tests of r²SCAN, 11 of 136 crystals with a measured structure had an imaginary mode, and in 7 crystals whose lowest mode was at 20i to 73i cm⁻¹, VASP's lay within 9 cm⁻¹ of it."}, "notes": ["The force constants are from frozen waves at 8 distinct wavevectors, on a superlattice that is at least 10 Å across.", "The LO–TO splitting is from Born charges and ε∞ found by perturbation theory in our DFT code with r²SCAN.", "The zone's boundary is listed only where a wave doubles the cell.", "The dispersion's lines are in the reciprocal axes of the conventional cell, and run from Γ up to the wave that doubles the primitive cell. A point with * is interpolated, which is least sure for the lowest branches, and can make a real mode imaginary. At ζ = 0 the longitudinal modes have their shift for that direction. A mode with * that lies below the lowest calculated one may be the interpolation's own error. Only the lowest and the highest modes are listed, and … stands for the rest.", "A negative frequency is an imaginary one.", "Wavevectors q are in the reciprocal axes of the conventional cell.", "The remaining notes are on the crystal's structure and ground state.", "The gap in r²SCAN+rVV10 is typically 20 to 30% too narrow, by our tests."], "caution": "Some of these results are doubtful; see the notes after them.", "structure": {"cell": {"a": 12.824, "b": 5.45, "c": 7.294, "beta": 105.81}, "sites": [["Ca", "2e", 0, 0.1223, 0.25], ["H", "4g", 0.1575, 0.2887, 0.0309], ["H", "4g", 0.2815, 0.3212, 0.5281], ["H", "4g", 0.2926, 0.0549, 0.6711], ["H", "4g", 0.4979, 0.2876, 0.0309], ["C", "4g", 0.285, 0.2542, 0.6706], ["C", "4g", 0.3793, 0.3657, 0.8145], ["P", "4g", 0.1575, 0.3256, 0.7195], ["O", "4g", 0.068, 0.1883, 0.5797], ["O", "4g", 0.1401, 0.3996, 0.2251], ["O", "4g", 0.1702, 0.1991, 0.9187], ["O", "4g", 0.3984, 0.4128, 0.3186], ["O", "4g", 0.4365, 0.2056, 0.9339]], "relaxed_in": "r²SCAN+rVV10", "starting_structure": "a measured one from the Crystallography Open Database"}, "values": {"has_imaginary_modes": true, "most_imaginary_frequency_cm-1": -31, "most_imaginary_at": "q = (1/2, 0, 0)", "highest_frequency_cm-1": 3134, "optical_frequencies_at_gamma_cm-1": [-29, 51, 72, 78, 79, 83, 88, 99, 100, 100, 101, 109, 123, 126, 132, 133, 134, 138, 152, 154, 160, 161, 167, 170, 176, 178, 182, 196, 203, 206, 213, 217, 217, 220, 234, 239, 242, 261, 262, 291, 295, 305, 312, 330, 330, 333, 341, 440, 443, 445, 458, 461, 463, 469, 472, 479, 482, 486, 500, 501, 512, 513, 520, 613, 617, 618, 626, 704, 713, 721, 722, 770, 773, 791, 800, 814, 816, 817, 820, 860, 861, 866, 866, 939, 941, 941, 941, 946, 946, 948, 949, 971, 992, 1005, 1023, 1037, 1051, 1073, 1089, 1121, 1129, 1130, 1138, 1144, 1147, 1150, 1155, 1174, 1177, 1207, 1212, 1231, 1233, 1235, 1235, 1318, 1319, 1328, 1346, 1418, 1421, 1427, 1434, 1467, 1477, 1480, 1483, 1647, 1658, 1676, 1704, 2897, 2900, 2911, 2913, 2975, 2979, 3004, 3026, 3070, 3070, 3071, 3073, 3132, 3132, 3133, 3134], "frequencies_at_zone_boundary_cm-1": {"q = (1/2, 0, 0)": [-31, 28, 38, 46, 55, 69, 71, 76, 83, 87, 95, 97, 100, 102, 115, 122, 127, 128, 129, 137, 142, 145, 157, 157, 159, 166, 170, 176, 177, 188, 194, 195, 207, 218, 223, 224, 230, 235, 236, 240, 262, 263, 293, 302, 306, 311, 323, 335, 335, 343, 440, 446, 448, 458, 461, 463, 471, 472, 481, 481, 491, 499, 505, 513, 517, 520, 613, 616, 624, 631, 708, 712, 718, 722, 773, 780, 792, 799, 815, 817, 818, 819, 860, 861, 866, 866, 940, 941, 941, 944, 945, 946, 949, 951, 971, 992, 1015, 1023, 1051, 1051, 1074, 1088, 1121, 1130, 1138, 1139, 1144, 1146, 1155, 1158, 1175, 1177, 1207, 1212, 1232, 1234, 1235, 1238, 1318, 1328, 1335, 1346, 1418, 1421, 1427, 1434, 1474, 1477, 1480, 1483, 1647, 1658, 1679, 1704, 2897, 2900, 2912, 2913, 2969, 2989, 2999, 3070, 3070, 3072, 3072, 3080, 3132, 3132, 3133, 3134], "q = (0, 1/2, 0)": [-30, 41, 59, 74, 76, 76, 83, 89, 90, 95, 105, 105, 110, 116, 122, 125, 126, 127, 130, 139, 143, 144, 146, 149, 153, 157, 172, 175, 175, 178, 180, 186, 204, 210, 210, 213, 234, 234, 236, 243, 254, 264, 294, 298, 304, 315, 328, 336, 336, 348, 440, 441, 451, 461, 465, 468, 472, 474, 477, 482, 490, 493, 500, 511, 513, 515, 609, 615, 620, 623, 705, 717, 723, 726, 773, 774, 783, 788, 815, 816, 819, 820, 861, 862, 863, 864, 924, 924, 940, 942, 944, 947, 956, 958, 973, 997, 1000, 1019, 1037, 1043, 1078, 1083, 1112, 1125, 1138, 1140, 1146, 1156, 1159, 1166, 1175, 1179, 1201, 1213, 1233, 1238, 1239, 1276, 1313, 1314, 1330, 1345, 1422, 1422, 1428, 1430, 1459, 1463, 1496, 1501, 1651, 1659, 1694, 1755, 2898, 2900, 2915, 2920, 2971, 2979, 2995, 3011, 3070, 3070, 3072, 3075, 3132, 3132, 3132, 3132], "q = (1/2, 1/2, 0)": [-22, 39, 41, 61, 63, 84, 86, 90, 99, 102, 111, 112, 114, 114, 115, 118, 121, 128, 129, 134, 144, 145, 152, 152, 162, 164, 171, 172, 173, 177, 183, 184, 193, 203, 211, 222, 227, 229, 235, 250, 257, 271, 291, 293, 308, 315, 329, 333, 343, 343, 439, 443, 456, 459, 464, 466, 472, 473, 478, 481, 493, 495, 503, 508, 508, 517, 611, 612, 618, 626, 710, 713, 722, 727, 773, 774, 784, 788, 816, 818, 818, 819, 861, 863, 863, 864, 923, 925, 939, 943, 944, 948, 953, 962, 973, 997, 999, 1019, 1038, 1042, 1079, 1082, 1113, 1127, 1134, 1136, 1150, 1156, 1160, 1166, 1175, 1179, 1201, 1214, 1235, 1236, 1240, 1271, 1314, 1320, 1331, 1342, 1422, 1422, 1428, 1430, 1458, 1463, 1497, 1501, 1652, 1659, 1694, 1754, 2898, 2900, 2915, 2920, 2967, 2989, 2997, 3005, 3070, 3070, 3072, 3074, 3132, 3132, 3132, 3132], "q = (1/2, 0, 1/2)": [39, 39, 55, 55, 59, 59, 75, 75, 91, 91, 96, 96, 115, 115, 118, 118, 130, 130, 140, 140, 146, 146, 150, 150, 156, 156, 168, 168, 179, 179, 203, 203, 205, 205, 217, 217, 233, 233, 240, 240, 257, 257, 303, 303, 311, 311, 329, 329, 338, 338, 443, 443, 461, 461, 472, 472, 474, 474, 481, 481, 487, 487, 500, 500, 526, 526, 617, 617, 621, 621, 709, 709, 724, 724, 782, 782, 785, 785, 816, 816, 818, 818, 864, 864, 865, 865, 942, 942, 942, 942, 947, 947, 954, 954, 981, 981, 1022, 1022, 1056, 1056, 1072, 1072, 1124, 1124, 1138, 1138, 1145, 1145, 1151, 1151, 1195, 1195, 1200, 1200, 1232, 1232, 1236, 1236, 1317, 1317, 1338, 1338, 1422, 1422, 1428, 1428, 1472, 1472, 1483, 1483, 1650, 1650, 1692, 1692, 2898, 2898, 2948, 2948, 2992, 2992, 3017, 3017, 3071, 3071, 3072, 3072, 3133, 3133, 3133, 3133], "q = (0, 1/2, 1/2)": [41, 41, 69, 69, 77, 77, 80, 80, 86, 86, 98, 98, 106, 106, 119, 119, 127, 127, 138, 138, 146, 146, 161, 161, 163, 163, 171, 171, 176, 176, 198, 198, 207, 207, 214, 214, 222, 222, 239, 239, 258, 258, 296, 296, 307, 307, 336, 336, 346, 346, 441, 441, 464, 464, 469, 469, 474, 474, 478, 478, 490, 490, 501, 501, 515, 515, 611, 611, 622, 622, 712, 712, 725, 725, 779, 779, 781, 781, 816, 816, 819, 819, 863, 863, 864, 864, 935, 935, 936, 936, 946, 946, 947, 947, 984, 984, 1011, 1011, 1059, 1059, 1061, 1061, 1119, 1119, 1134, 1134, 1152, 1152, 1162, 1162, 1191, 1191, 1206, 1206, 1237, 1237, 1249, 1249, 1314, 1314, 1336, 1336, 1422, 1422, 1430, 1430, 1460, 1460, 1500, 1500, 1652, 1652, 1724, 1724, 2899, 2899, 2953, 2953, 2958, 2958, 3005, 3005, 3071, 3071, 3072, 3072, 3132, 3132, 3132, 3132], "q = (1/2, 1/2, 1/2)": [42, 42, 68, 68, 72, 72, 88, 88, 94, 94, 100, 100, 108, 108, 112, 112, 125, 125, 140, 140, 147, 147, 149, 149, 168, 168, 171, 171, 177, 177, 194, 194, 203, 203, 217, 217, 237, 237, 239, 239, 247, 247, 295, 295, 310, 310, 334, 334, 347, 347, 441, 441, 465, 465, 469, 469, 472, 472, 477, 477, 491, 491, 502, 502, 515, 515, 611, 611, 623, 623, 711, 711, 726, 726, 778, 778, 780, 780, 817, 817, 819, 819, 862, 862, 865, 865, 935, 935, 936, 936, 946, 946, 948, 948, 984, 984, 1011, 1011, 1058, 1058, 1062, 1062, 1118, 1118, 1135, 1135, 1153, 1153, 1161, 1161, 1191, 1191, 1205, 1205, 1236, 1236, 1250, 1250, 1313, 1313, 1336, 1336, 1422, 1422, 1430, 1430, 1460, 1460, 1500, 1500, 1652, 1652, 1724, 1724, 2899, 2899, 2949, 2949, 2964, 2964, 3003, 3003, 3071, 3071, 3072, 3072, 3132, 3132, 3132, 3132], "q = (0, 0, 1/2)": [43, 43, 63, 63, 66, 66, 76, 76, 88, 88, 97, 97, 108, 108, 121, 121, 136, 136, 138, 138, 139, 139, 143, 143, 158, 158, 161, 161, 194, 194, 200, 200, 204, 204, 213, 213, 236, 236, 242, 242, 258, 258, 306, 306, 307, 307, 330, 330, 336, 336, 443, 443, 462, 462, 471, 471, 473, 473, 482, 482, 484, 484, 502, 502, 525, 525, 615, 615, 622, 622, 713, 713, 720, 720, 783, 783, 786, 786, 816, 816, 819, 819, 864, 864, 865, 865, 941, 941, 944, 944, 949, 949, 950, 950, 981, 981, 1022, 1022, 1056, 1056, 1073, 1073, 1124, 1124, 1139, 1139, 1145, 1145, 1151, 1151, 1194, 1194, 1200, 1200, 1231, 1231, 1236, 1236, 1319, 1319, 1337, 1337, 1422, 1422, 1428, 1428, 1472, 1472, 1483, 1483, 1650, 1650, 1692, 1692, 2898, 2898, 2960, 2960, 2964, 2964, 3035, 3035, 3071, 3071, 3074, 3074, 3133, 3133, 3133, 3133]}, "dispersion_cm-1": {"(ζ, 0, 0)": {"ζ = 0": [-29, 0, 0, 0, 52, 72, 78, 79, 84, 88, 99, 100, 100, 101, 109, 123, 127, "…", 3080, 3132, 3132, 3133, 3134], "ζ = 1/4*": [-30, 17, 23, 41, 51, 65, 75, 77, 81, 90, 96, 96, 104, 104, 114, "…", 3080, 3132, 3132, 3133, 3134], "ζ = 1/2": [-31, 28, 38, 46, 55, 69, 71, 76, 83, 87, 95, 97, 100, 102, 115, "…", 3073, 3080, 3132, 3132, 3133, 3134]}, "(0, ζ, 0)": {"ζ = 0": [-29, 0, 0, 0, 51, 72, 79, 82, 83, 88, 99, 100, 100, 101, 109, 126, 127, "…", 3073, 3132, 3132, 3133, 3134], "ζ = 5/24*": [-33, 34, 40, 49, 53, 77, 79, 87, 88, 94, 96, 100, 103, 108, 111, "…", 3074, 3132, 3132, 3133, 3134], "ζ = 1/4*": [-33, 38, 46, 55, 57, 78, 79, 88, 89, 95, 96, 102, 104, 107, 114, "…", 3074, 3132, 3132, 3133, 3134], "ζ = 1/2": [-30, 41, 59, 74, 76, 76, 83, 89, 90, 95, 105, 105, 110, 116, 122, "…", 3072, 3075, 3132, 3132, 3132, 3132]}, "(0, 0, ζ)": {"ζ = 0": [-29, 0, 0, 0, 51, 72, 78, 79, 83, 88, 99, 100, 100, 101, 109, 123, 127, 133, "…", 3086, 3132, 3133, 3133, 3134], "ζ = 1/4*": [-6, 37, 42, 52, 61, 72, 74, 77, 81, 91, 98, 99, 104, 109, 113, "…", 3078, 3132, 3133, 3133, 3133], "ζ = 1/2": [43, 43, 63, 63, 66, 66, 76, 76, 88, 88, 97, 97, 108, 108, 121, 121, 136, 136, 138, 138, 139, 139, 143, 143, 158, 158, 161, 161, 194, 194, "…", 3035, 3035, 3071, 3071, 3074, 3074, 3133, 3133, 3133, 3133]}}, "density_of_states": {"bin_width_cm-1": 200, "percent_of_modes": [21, 12, 11, 8, 12, 11, 6, 5, 3, 0, 0, 0, 0, 0, 4, 7], "percent_imaginary": 0.4}, "mean_frequency_cm-1": null, "zero_point_energy_meV_per_atom": null, "vibrational_entropy_J_per_K_mol_atoms": null, "isochoric_heat_capacity_J_per_K_mol_atoms": null}, "ground_state": {"method": "r²SCAN+rVV10", "program": "our DFT code", "energy_above_hull_meV_per_atom": 122, "magnetic_order": "none"}, "notes_on_the_results": {"notes": ["There are imaginary modes at 4 of the 8 wavevectors that were calculated. The lowest calculated mode is 31i cm⁻¹ at q = (1/2, 0, 0). It has 86% of its kinetic energy on O. O moves furthest. So the crystal would distort at 0 K, unless zero-point motion prevents it. Heat can make such a structure stable, which harmonic phonons can't show.", "The optical frequencies at Γ are without the shift of the longitudinal modes, which takes none above the highest.", "The sums over the modes don't count as values, since they need every mode to be real. With every imaginary mode, which is 0.4% of all, taken as a real one of the same size, the sums over the zone give a mean frequency of 922 cm⁻¹, a zero-point energy of 171.5 meV per atom, and at 298 K an entropy of 12.9 and a heat capacity of 11.6 J/(K·mol of atoms). The lowest gap in the spectrum runs from 271 to 291 cm⁻¹."]}, "run_times": {"this_property": ["Our DFT code, r²SCAN+rVV10 single point, 343 runs: from 8 s (50 atoms, 32 k-points) to 62 s (100 atoms, 16 k-points) on 16 vCPUs, summing to 2.9 h.", "Our DFT code, r²SCAN DFPT permittivity and Born charges with their ground state (50 atoms, 24 k-points, further k-points of its own for the field's response): 33 s on 16 vCPUs (Intel Xeon).", "phonopy, phonon spectrum and thermal properties from given force constants (50 atoms): 19 s on 4 vCPUs (AMD EPYC).", "phonopy, phonon density of states from given force constants (50 atoms): 5 s on 4 vCPUs (AMD EPYC).", "phonopy, phonon dispersion from given force constants (50 atoms): 2 s on 4 vCPUs (AMD EPYC).", "Together these used 47 vCPU-hours."]}}